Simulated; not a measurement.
{"formula": "Eu4Re6O19", "space_group": "I23", "property": "relaxed structure and formation energy", "method": {"name": "r²SCAN", "program": "dft", "known_error": "On oxides and halides in our tests, it missed measured formation enthalpies by 0.07 eV per atom and volumes by 1% on average. Its competing phases and elements may have used any of our builds. Put on one zero, their energies agreed within 0.13 meV per atom in nine of ten, but about one magnetic run in fifty ended in another state."}, "notes": ["A learned potential took the relaxation's first steps, and DFT finished it. No distortion of lower symmetry was looked for, except any that an order of spins or orbitals brings, so the crystal may be unstable against one.", "The values with spin–orbit coupling rest on a further run, with no atom moved and the spins started along c. All the others leave it out.", "The hull is built from a list of measured and predicted phases of these elements, in the same method. Most of those were relaxed by a learned potential and then loosely by DFT, which in a few left the potential's cell as it was.", "In our tests the cohesive energies of 22 transition metals missed by 0.4 eV per atom on average, and a compound carries its elements' errors in proportion.", "The states at the Fermi level are averaged over about 0.1 eV.", "A label such as O1 counts that element's sites, in the structure's order.", "The formation energy is relative to distorted bcc Eu (antiferromagnetic in r²SCAN), hcp Re and O₂ molecules.", "Our list of phases has no other structure of this formula, so none was compared.", "r²SCAN can make the volume of a compound of divalent Eu 5% too small. It also binds trivalent Eu too weakly, by about 0.6 eV for each Eu atom beyond its usual error, in our test against measurement.", "r²SCAN can choose the wrong magnetic order in a metal."], "caution": "Some of these results are doubtful; see the notes after them.", "structure": {"cell": {"a": 9.056}, "sites": [["Eu", "8c", 0.1504, 0.1504, 0.1504], ["Re", "12e", 0.1323, 0.5, 0], ["O", "2a", 0, 0, 0], ["O", "12d", 0.324, 0, 0], ["O", "24f", -0.0023, 0.2862, 0.3467]], "relaxed_in": "r²SCAN", "before_relaxation": {"source": "a guess, made by putting other elements into another crystal's structure, and relaxing or resizing it with learned potentials", "space_group": "I23", "cell": {"a": 9.105}, "sites": [["Eu", "8c", 0.1483, 0.1483, 0.1483], ["Re", "12e", 0.1349, 0.5, 0], ["O", "2a", 0, 0, 0], ["O", "12d", 0.3234, 0, 0], ["O", "24f", 0.0061, 0.2864, 0.347]]}}, "values": {"formation_energy_eV_per_atom": -2.286, "energy_above_hull_meV_per_atom": 0, "cohesive_energy_eV_per_atom": 6.01, "band_gap_eV": 0.0, "states_at_fermi_level_per_eV_per_atom": 0.79, "unenhanced_sommerfeld_coefficient_mJ_per_K2_per_mol_of_atoms": 1.85, "density_g_per_cm3": 9.07, "volume_Å3_per_atom": 12.8, "magnetic_order": "ferromagnetic", "kind_of_order_is_decided_in_this_method": false, "net_moment_μB_per_formula_unit": 25.92, "formation_energy_with_spin_orbit_eV_per_atom": -2.278, "band_gap_with_spin_orbit_eV": 0.0, "states_at_fermi_level_with_spin_orbit_per_eV_per_atom": 0.79, "dimensions_of_bonding": 3, "is_polar": false, "nearest_neighbours_Å": {"Re–O": 1.95, "Eu–O": 2.36}, "neighbours": {"Eu": "7 O (1 at 2.36, 3 at 2.49 and 3 at 2.57 Å) [3 more O at 3.20 Å]", "Re": "6 O (2 at 1.95, 2 at 1.97 and 2 at 1.99 Å) and 1 Re at 2.40 Å [ReO₆ octahedron, angles 82 to 106°]", "O1": "4 Eu at 2.36 Å", "O2": "2 Re at 1.99 Å (74° apart) and 2 Eu at 2.49 Å", "O3": "2 Re at 1.95 and 1.97 Å (129° apart) and 1 Eu at 2.57 Å"}, "shortest_distances_of_other_pairs_Å": {"Eu–Re": 3.45, "Eu–Eu": 3.85}, "lowest_mixture_of_other_formulas": [{"formula": "EuReO4", "space_group": "Cmcm", "share_of_atoms": 0.828, "formation_energy_eV_per_atom": -2.432, "structure_is_by_analogy": true}, {"formula": "ReO2", "space_group": "Pbcn", "share_of_atoms": 0.155, "formation_energy_eV_per_atom": -1.644, "structure_is_from": "the Materials Project"}, {"formula": "Re", "share_of_atoms": 0.017}], "energy_above_that_mixture_meV_per_atom": -18}, "notes_on_the_results": {"notes": ["Through its 7 O, Eu shares edges with 3 Eu and 3 Re, and corners with 6 Re. Through its 6 O, Re shares edges with 2 Eu and 1 Re, and corners with 4 Eu and 4 Re (Re–O–Re 129°).", "The relaxed crystal is itself among the listed phases, one built by analogy with a form of Pr₄Re₆O₁₉.", "Its Eu has a moment of about 6 μB, which marks it as trivalent, or nearly so. The real trivalent ion has no moment in its ground state, since its orbital moment, which is left out here, cancels its spin. r²SCAN also puts its one empty majority-spin 4f level at or just above the Fermi level, which closes any real gap or makes it far too narrow.", "The magnetic order is undecided, since the lowest states are too close to rank with confidence.", "It has no gap, as the valence and conduction bands overlap, by at least 0.26 eV. r²SCAN puts europium's filled 4f states too high, which often closes a gap, and then makes its magnetic order unreliable. In that functional the crystal's electrons nearly fill whole bands, so the real one may well be a semiconductor."]}, "run_times": {"relaxation_and_ground_state": ["The learned potential PET-OMat, first guess at the structure, which DFT may not use (29 atoms): 10 s on 4 vCPUs (AMD EPYC).", "r²SCAN single point, 6 runs (29 atoms, spin-polarised): from 13 s to 71 s (both of those: 32 k-points, light settings) on 4 vCPUs, summing to 3.6 min.", "r²SCAN single point, 19 runs (spin-polarised): from 15 s (29 atoms, 32 k-points, light settings) to 5.5 min (58 atoms, 128 k-points) on 16 vCPUs, summing to 20 min.", "r²SCAN relaxation, 3 runs (29 atoms, spin-polarised): from 35 s (5×5×5 k-mesh, 6 steps) to 2.8 min (256 k-points, 3 steps) on 16 vCPUs (Intel Xeon), summing to 5.8 min.", "r²SCAN single point with band energies (29 atoms, 256 k-points, bands at 43 k-points, spin-polarised): 30 s on 16 vCPUs (AMD EPYC).", "r²SCAN single point with density of states (29 atoms, 4×4×4 k-mesh, 8×8×8 k-mesh for the density of states, spin-polarised): 15 s on 16 vCPUs (AMD EPYC).", "r²SCAN+SOC single point with density of states (29 atoms, 4×4×4 k-mesh, 8×8×8 k-mesh for the density of states): 7.0 min on 16 vCPUs (Intel Xeon).", "Together these used 9.1 vCPU-hours."]}}